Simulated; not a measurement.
{"formula": "Gd3Sc5O12", "space_group": "Ia-3d", "property": "magnetic ground state among collinear orders", "method": {"name": "r²SCAN", "program": "dft", "known_error": "On compounds whose moments are Gd's in our tests, it told rightly whether a magnet has a net moment or is an antiferromagnet in 74 of 88, and gave a net moment to 14 of the 68 antiferromagnets. Its competing phases and elements may have used any of our builds. Put on one zero, their energies agreed within 0.13 meV per atom in nine of ten, but about one magnetic run in fifty ended in another state."}, "notes": ["The moments are spins alone, and a site's is that within a sphere whose radius is about 0.4 of its atom's shortest bond.", "The gap in r²SCAN is typically 20 to 30% too narrow, by our tests."], "caution": "Some of these results are doubtful; see the notes after them.", "values": {"magnetic_order": "antiferromagnetic", "kind_of_order_is_decided_in_this_method": false, "net_moment_μB_per_formula_unit": 0.0, "site_moments_μB": {"Gd": [6.9, -6.9]}, "list_of_orders": [{"order": "the ground state's order (spins opposed in 2/3 of the Gd–Gd pairs at 3.94 Å, 2/3 at 6.02 Å, none at 6.43 Å and 1/3 at 7.19 Å)", "energy_meV_per_magnetic_atom": -0.3}, {"order": "spins opposed in 2/3 of the Gd–Gd pairs at 3.94 Å, 2/3 at 6.02 Å, 1/3 at 6.43 Å and 1/6 at 7.19 Å", "energy_meV_per_magnetic_atom": -0.3}, {"order": "spins opposed in 2/3 of the Gd–Gd pairs at 3.94 Å, 7/12 at 6.02 Å, 1/3 at 6.43 Å and 1/3 at 7.19 Å", "energy_meV_per_magnetic_atom": -0.3}, {"order": "spins opposed in 2/3 of the Gd–Gd pairs at 3.94 Å, 7/12 at 6.02 Å, half at 6.43 Å and 5/12 at 7.19 Å", "energy_meV_per_magnetic_atom": -0.3}, {"order": "parallel spins", "energy_meV_per_magnetic_atom": 0}]}, "structure": {"cell": {"a": 12.865}, "sites": [["Gd", "24c", 0.125, 0, 0.25], ["Sc", "16a", 0, 0, 0], ["Sc", "24d", 0.375, 0, 0.25], ["O", "96h", 0.0248, 0.059, 0.6516]], "relaxed_in": "r²SCAN", "starting_structure": "a calculated one from the Alexandria database"}, "ground_state": {"method": "r²SCAN", "program": "dft", "energy_above_hull_meV_per_atom": 91}, "notes_on_the_results": {"notes": ["By their coarse meshes of k-points, the list's energies can be several meV off.", "The lowest orders that were compared lie within 1 meV per magnetic atom of each other, so in this method the crystal would order only below about 10 K, if at all, unless other pairs of spins couple more strongly.", "The magnetic order is undecided, since the lowest states are too close to rank with confidence. One of them has a net moment of 7.0 μB per formula unit, and the values are for another. Spins are opposed in 2/3 of the Gd–Gd pairs at 3.94 Å. The spins form (100) layers 1.6 Å apart, two up and two down.", "This is the lowest state found from 24 collinear starts. The list's distances and energies, per Gd, are from rougher runs with fewer k-points, on the structure relaxed from parallel spins. With the full k-points, and relaxed only where that promised a gain, this state lies 0.3 meV per Gd below parallel spins. Relaxing this order promised next to no gain, so its structure is the one to which the parallel start relaxed. The gap depends on the order: in r²SCAN and on the same k-points, another state, with a net moment of 7.0 μB per formula unit, has a gap that is 0.07 eV narrower. In the rougher runs, an opposed order at −0.3 meV per Gd has a gap in r²SCAN that is 0.22 eV wider than parallel spins'. The list leaves out further states, from −0.3 up."]}}